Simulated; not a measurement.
{"formula": "Ti2Co2Pd", "space_group": "P4/mbm", "property": "relaxed structure and formation energy", "method": {"name": "r²SCAN", "program": "dft", "known_error": "On magnetic metals in our tests, it missed measured formation enthalpies by 0.08 eV per atom and volumes by 2% on average. Its competing phases and elements may have used any of our builds. Put on one zero, their energies agreed within 0.13 meV per atom in nine of ten, but about one magnetic run in fifty ended in another state."}, "notes": ["A learned potential took the relaxation's first steps, and DFT finished it. No distortion of lower symmetry was looked for, except any that an order of spins or orbitals brings, so the crystal may be unstable against one.", "The hull is built from a list of measured and predicted phases of these elements, in the same method. Most of those were relaxed by a learned potential and then loosely by DFT, which in a few left the potential's cell as it was.", "In our tests the cohesive energies of 22 transition metals missed by 0.4 eV per atom on average, and a compound carries its elements' errors in proportion.", "The states at the Fermi level are averaged over about 0.1 eV.", "The formation energy is relative to ω-Ti (lower in r²SCAN than its usual form), ferromagnetic fcc Co (lower in r²SCAN than its usual form) and fcc Pd (ferromagnetic in r²SCAN, unlike the real metal; the moments lower that metal by about 10 meV per Pd atom).", "Our list of phases has no other structure of this formula, so none was compared.", "r²SCAN puts the magnetic metals Cr, Fe and Co too low in energy beside many of their compounds, so one that has been made can seem unstable, most of all where that element is among its competing phases. In our tests, the formation energies of CoSb, Co₂P, Zr₂Co, HfCo₂, FeGe, FeSi and Cr₃Si lay about 0.1 to 0.2 eV per atom above measured ones, but those of Pt's alloys with Cr or Fe (CrPt₃, FePt, FePt₃ and Fe₃Pt) lay about as far below.", "r²SCAN can give a metal moments that are too large, or that the real one lacks, and can choose the wrong order."], "values": {"formation_energy_eV_per_atom": -0.322, "energy_above_hull_meV_per_atom": 126, "cohesive_energy_eV_per_atom": 4.91, "band_gap_eV": 0.0, "states_at_fermi_level_per_eV_per_atom": 0.52, "unenhanced_sommerfeld_coefficient_mJ_per_K2_per_mol_of_atoms": 1.23, "density_g_per_cm3": 7.84, "volume_Å3_per_atom": 13.55, "magnetic_order": "antiferromagnetic", "kind_of_order_is_decided_in_this_method": true, "net_moment_μB_per_formula_unit": 0.0, "dimensions_of_bonding": 3, "is_polar": false, "nearest_neighbours_Å": {"Co–Co": 2.34, "Ti–Co": 2.43, "Co–Pd": 2.69}, "neighbours": {"Ti": "6 Co (2 at 2.43 and 4 at 2.53 Å), 4 Pd at 2.90 Å and 2 Ti at 2.96 Å", "Co": "1 Co at 2.34 Å, 6 Ti (2 at 2.43 and 4 at 2.53 Å) and 2 Pd at 2.69 Å", "Pd": "4 Co at 2.69 Å, 8 Ti at 2.90 Å and 2 Pd at 2.96 Å"}, "lowest_mixture_of_other_formulas": [{"formula": "TiCo", "space_group": "Pm-3m", "share_of_atoms": 0.667, "formation_energy_eV_per_atom": -0.408, "structure_is_from": "the Materials Project"}, {"formula": "TiPd3", "space_group": "P6_3/mmc", "share_of_atoms": 0.267, "formation_energy_eV_per_atom": -0.658, "structure_is_from": "the Materials Project"}, {"formula": "Co", "share_of_atoms": 0.067}], "energy_above_that_mixture_meV_per_atom": 126}, "structure": {"cell": {"a": 6.768, "c": 2.958}, "sites": [["Ti", "4g", 0.1772, 0.6772, 0], ["Co", "4h", 0.378, 0.878, 0.5], ["Pd", "2b", 0, 0, 0.5]], "relaxed_in": "r²SCAN", "before_relaxation": {"source": "a calculated one from the Alexandria database", "space_group": "P4/mbm", "cell": {"a": 6.839, "c": 2.903}, "sites": [["Ti", "4g", 0.1666, 0.6666, 0], ["Co", "4h", 0.3699, 0.8699, 0.5], ["Pd", "2b", 0, 0, 0.5]]}}, "run_times": {"relaxation_and_ground_state": ["The learned potential PET-OMat, first guess at the structure, which DFT may not use (10 atoms): 9 s on 4 vCPUs (AMD EPYC).", "r²SCAN single point, 10 runs (10 atoms): from 10 s (288 k-points, light settings) to 53 s (288 k-points, spin-polarised, light settings) on 4 vCPUs (AMD EPYC), summing to 4.4 min.", "r²SCAN single point, 7 runs (spin-polarised): from 12 s (20 atoms, 144 k-points, light settings) to 37 s (40 atoms, 100 k-points, light settings) on 16 vCPUs (AMD EPYC), summing to 2.5 min.", "r²SCAN relaxation, 5 runs (spin-polarised): from 17 s (10 atoms, 256 k-points, 5 steps) to 52 s (20 atoms, 144 k-points, 9 steps) on 16 vCPUs (AMD EPYC), summing to 2.8 min.", "r²SCAN single point, 2 runs (20 atoms, 160 k-points, spin-polarised, light settings): 28 to 42 s each on 16 vCPUs (AMD EPYC).", "r²SCAN single point with band energies (10 atoms, 648 k-points, bands at 278 k-points, spin-polarised): 27 s on 16 vCPUs (AMD EPYC).", "Together these used 2.2 vCPU-hours."]}}